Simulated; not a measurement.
{"formula": "Au2Bi", "space_group": "Fd-3m", "property": "plasma frequency and Fermi velocity", "method": {"name": "r²SCAN", "program": "The DFT code and BoltzTraP2 26.3.1", "known_error": "In our tests on 28 metals, its plasma frequencies missed the measured ones by 13% in the median and were mostly too high, most of all in the magnets Fe and FeSn, at 1.7 and 2.6 times the measured."}, "notes": ["BoltzTraP2 interpolated the bands from 145 irreducible k-points. The sums over the Fermi surface are at 300 K, without spin–orbit coupling. The plasma frequency is Drude's, unscreened. All electrons are taken to have one mean free path λ, which isn't calculated. Correlations that make electrons heavier are left out."], "structure": {"origin_choice": 2, "cell": {"a": 8.026}, "sites": [["Au", "16c", 0, 0, 0], ["Bi", "8b", 0.375, 0.375, 0.375]], "relaxed_in": "r²SCAN", "starting_structure": "a measured one from the Crystallography Open Database"}, "values": {"plasma_frequency_eV": 4.46, "rms_fermi_velocity_1e5_m_per_s": 8.78, "resistivity_times_mean_free_path_1e-16_ohm_m2": 22.8}, "ground_state": {"method": "r²SCAN", "program": "dft", "energy_above_hull_meV_per_atom": 27, "magnetic_order": "none"}, "run_times": {"this_property": ["r²SCAN single point with band energies, 3 runs (6 atoms, 7×7×7 k-mesh): from 8 s (bands at 29 k-points) to 11 s (bands at 145 k-points) on 4 vCPUs (AMD EPYC), summing to 28 s.", "r²SCAN single point with band energies, 2 runs (6 atoms, 7×7×7 k-mesh, bands at 320 k-points): 8 to 20 s each on 16 vCPUs.", "BoltzTraP2, band interpolation and Boltzmann transport, 3 runs (6 atoms, 4 bands): from 9 s (72 irreducible k-points) to 11 s (145 irreducible k-points) on 4 vCPUs (AMD EPYC), summing to 30 s.", "Together these used 11 vCPU-minutes."]}}